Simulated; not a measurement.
{"fragment": "CH3N(C)CH2", "formula": "C3H5N", "face": "δ-Ni₂Si(100)", "about": "Part of a network of reactions for the thermal atomic layer deposition of Ni2Si on itself. The slab was cut from the crystal at rev-vdW-DF2's lattice (a = 5.016, b = 3.715, c = 7.040 Å), and is 6.9 Å thick, with its lowest 44% of atoms held and Ni outermost. In rev-vdW-DF2 it had the lowest surface energy, by only 1 to 3%, of 57 endings of 9 low-index faces that aren't polar, each in its smallest cell, at chemical potentials midway between those of the film's equilibria with its two neighbouring solids. In rev-vdW-DF2's tests of this slab with Cl, CO and an adatom, a finer k-mesh than the energies' moved an energy of adsorption by up to 0.007 eV (0.5%), a wider cell (where the site was the same) by 0.009 eV (0.7%), and more held layers by 0.07 eV (5.0%), where the percentages are of those energies' mean size. The film is taken to be this form of the crystal, though it may grow in another, or be amorphous.", "method": "Plane-wave PAW DFT. rev-vdW-DF2 made the structures and vibrations, from starts that learned potentials proposed, and r²SCAN+rVV10, optB88-vdW and RPBE are single points on those structures. optB88-vdW is close kin to rev-vdW-DF2, so their agreement shows little, and RPBE has no dispersion, so it binds large fragments too weakly. A star marks what is adsorbed. Each fragment is alone in its cell on a clean face, where a film that grows is crowded and rough. Energies are electronic, with no zero-point energy unless they say so. The slab is Ni48Si24, with its lowest 32 atoms held, in a cell of 1.05 nm² by 22.5 Å, with a dipole correction. Its k-mesh is 2×2 shifted for structures and 3×3 for energies, which are extrapolated from a Gaussian smearing of 0.2 eV. Each energy had a search for lower electronic states. rev-vdW-DF2's also tested for a magnet, and the other methods have spin only where it found one. Free molecules and solids were relaxed in rev-vdW-DF2 too, in cells and meshes of their own, and each method has one cutoff for them and the slab. Atoms count as bonded within 1.22 times the sum of their covalent radii plus 0.1 Å, and hollows of different stacking aren't told apart. Wavenumbers are with the slab held still, so by the reduced mass the stretch of a bond to one of its atoms is too low, by up to about half where that atom is much the lighter.", "search": "The learned potential PET-MAD relaxed 112 starts, which were made by docking it at random sites. It then tried 64 changes to the lowest. Another learned potential relaxed 144 more starts. DFT relaxed 5 of the proposed structures.", "known_errors": ["Against 9 binding energies of H, O and small molecules on Ru, Rh and Ir, derived from measurements, the mean absolute error was 0.33 eV (29% of the mean size) in rev-vdW-DF2, 0.49 (43%) in r²SCAN+rVV10, 0.33 (29%) in optB88-vdW and 0.29 (25%) in RPBE. In rev-vdW-DF2, all of them were too strong. RPBE's error is mostly that of NH₃ and two alkanes, which it binds too weakly or not at all. In rev-vdW-DF2, 7 differences between them of over 0.2 eV (0.61 on average) were 25% off, and 100% had the right sign. So rev-vdW-DF2 missed our pass mark (0.2 eV and 25%, with differences under 50% off and 85% right in sign). Trends between faces are barely tested. No measured case had a halogen, a precursor or a large ligand, or was on Mo or a compound.", "A random 75 early fragments were searched again, about three times as hard and from another seed. In rev-vdW-DF2 that found a state over 0.1 eV lower (3% of a mean formation energy) in 6 of them, by at most 0.8 eV. The larger ones among them had had about 50 to 65 starts on PET-MAD, where later ones have 112."], "first_starts_that_became_something_else_on_PET-MAD": {"cyclo[CCH2N(CH3)]*": 7}, "formation_energy_eV": {"reaction": "3 CH4(g) + NH3(g) → CH3N(C)CH2* + 5 H2(g)", "rev-vdW-DF2": 3.88, "r²SCAN+rVV10": 4.31, "optB88-vdW": 3.88, "RPBE": 5.24, "range": "1.36 eV, 31% of their mean size (0.43 eV without RPBE)", "signs": "agree"}, "in_rev-vdW-DF2": {"bonded": "C to 2 Ni and 1 Si; C to 1 Ni", "bonds_to_the_slab_Å": {"C1–Ni(s)": [1.85, 1.88], "C1–Si(s)": [2.35], "C3–Ni(s)": [2.01]}, "own_bonds_Å": {"C1–N2": 1.32, "N2–C3": 1.46, "C3–H4": 1.1, "C3–H5": 1.1, "N2–C6": 1.46, "C6–H7": 1.1, "C6–H8": 1.09, "C6–H9": 1.11}, "bader_charge_e": -0.42, "bader_charges_e": {"C1": 0.09, "N2": -1.13, "C3": 0.14, "H4": 0.02, "H5": 0.04, "C6": 0.31, "H7": 0.03, "H8": 0.05, "H9": 0.04}, "work_function_eV": {"clean": 4.95, "with_it": 4.42}, "d_band_centre_of_the_bonded_atoms_when_clean_eV": -1.43, "largest_move_of_a_slab_atom_Å": 0.49, "wavenumbers_cm-1": "94 109 167 200 256 305 359 445 500 581 621 825 950 1051 1074 1132 1196 1347 1389 1413 1425 1451 2849 2969 2997 3049 3062", "poses_and_their_eV_above_it_on_the_structures_mesh": [["C to 2 Ni and 1 Si; C to 1 Ni", 0.0], ["C to 3 Ni and 1 Si; N to 1 Ni; C to 1 Si", 0.05], ["C to 3 Ni and 1 Si; C to 1 Si", 0.06], ["C to 2 Ni and 1 Si; C to 1 Ni", 0.13], ["C to 2 Ni and 1 Si; C to 2 Ni; H to 1 Ni", 0.14]], "structure_Å": "C1 0.00 0.00 1.08; N2 0.74 -0.74 1.88; C3 0.64 -2.19 1.86; H4 1.29 -2.62 2.63; H5 -0.41 -2.48 2.02; C6 1.97 -0.17 2.45; H7 2.10 -0.52 3.49; H8 1.92 0.92 2.41; H9 2.83 -0.52 1.83; Si(s) 0.74 -0.78 -1.02; Ni(s) 0.22 1.36 -0.20; Ni(s) -1.49 -0.38 0.05; Ni(s) 1.16 -2.93 0.07"}, "run_times": ["a search for a fragment's poses with the learned potential PET-MAD (81 atoms): 541 s on 16 vCPUs (Intel Xeon).", "relaxations with a learned potential, and not DFT (81 atoms): 21 s on one shared H100.", "rev-vdW-DF2 relaxation of a slab, 6 runs (72 to 81 atoms): 23 to 213 s each on 16 vCPUs (AMD EPYC, Intel Xeon).", "rev-vdW-DF2 single point on a slab, with a search for lower electronic states, 4 runs (72 to 81 atoms): 21 to 209 s each on 16 vCPUs (AMD EPYC).", "r²SCAN+rVV10 single point on a slab, with a search for lower electronic states, 2 runs (72 to 81 atoms): 89 to 443 s each on 16 vCPUs (AMD EPYC, Intel Xeon).", "optB88-vdW single point on a slab, with a search for lower electronic states, 2 runs (72 to 81 atoms): 32 to 69 s each on 16 vCPUs (AMD EPYC, Intel Xeon).", "RPBE single point on a slab, with a search for lower electronic states, 2 runs (72 to 81 atoms): 26 to 53 s each on 16 vCPUs (AMD EPYC, Intel Xeon).", "rev-vdW-DF2 force constants of an adsorbate by finite differences in the DFT code, 2 runs (81 atoms): 370 to 541 s each on 16 vCPUs (AMD EPYC)."]}